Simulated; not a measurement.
{"reaction": "P(OH) → P + OH", "what": "Loss of OH from hydroxophosphorus as a radical, in the gas", "ligands": {"OH": "hydroxo"}, "about": "Each species is calculated as one uncharged molecule in vacuum, in its lowest form found, whatever its form in a real solid, liquid or vapour. Molecules are chosen to fill series, and some have never been made.", "series": ["Loss of OH from M(OH) as a radical, in the gas", "Loss of X from PX as a radical, in the gas", "Loss of OH from P(OH)ₙ as a radical, in the gas"], "method": {"program": "The DFT code, in Gaussian basis sets, with all electrons and scalar relativity (X2C).", "structures": "Shapes, conformers and spins were searched with the learned potential OrbMol-v2. The lowest few of each spin were then relaxed in PBE0-D3(BJ), which also gave the harmonic vibrations. That used x2c-TZVPPall on C and H, and the energies' basis on other atoms.", "energies": "Single points on those structures, each with a search for lower electronic states, in x2c-TZVPPall (quadruple zeta from K on) with added diffuse functions, and with no counterpoise correction. Open shells are unrestricted, and so is a singlet where that lowers it. Each species has the spin that is lowest in ωB97M-V, which is the main method. ωB97M(2) is a double hybrid.", "CCSD(T)": "On restricted Hartree–Fock orbitals, in x2c-TZVPPall, plus MP2's change on going to x2c-QZVPPall with added diffuse functions. Hf to Hg instead have cc-pwCVTZ-PP and cc-pwCVQZ-PP, with core potentials. The valence is correlated, with any shells just under it, and the rest is frozen. It isn't extrapolated to a complete basis.", "thermal_terms": "An ideal gas at 1 bar, of rigid rotors with PBE0-D3(BJ)'s unscaled harmonic vibrations. The entropy of modes under about 100 cm⁻¹ is damped by Grimme's formula. Only one conformer counts, so entropies and free energies of floppy molecules are rough. All the methods share these terms, and the spin–orbit shift.", "charges_and_bond_orders": "Intrinsic charges and spin populations come from the DFT code's own form of intrinsic atomic orbitals, and bond orders are Wiberg–Mayer indices in similar orbitals.", "spin_orbit_coupling": "Only degenerate radicals' first-order lowering is counted, from their PBE0 orbitals, or for a free atom from the DFT code's built-in PBE atom."}, "check_against_measurements": "This reaction counts as unchecked, as the check had too few cases like it. On 36 measured main-group bond enthalpies (nearly all to H, halogens or alkyls, and none of them to Ga or In), ωB97M-V is off by a mean of 10 kJ/mol (3.1%), and passes the marks that were set beforehand.", "check_of_the_search": "Of 139 random reactions that were searched again, with 2.5 times the effort and other random starts, 0 of 263 species and 2 of 32 saddles came out over 4 kJ/mol lower. The largest fall in a barrier was 41 kJ/mol (13%). The reaction enthalpies moved by a mean of 0.1 kJ/mol (0.04%). That leaves out 1 whose repeat hadn't ended.", "products_less_reactants": {"enthalpy_at_298_K_kJ_per_mol": {"ωB97M-V": 373.8, "PBE0-D3(BJ)": 368.3, "r²SCAN-D4": 368.8, "ωB97M(2)": 361.4, "CCSD(T)": 351.0}, "agreement": "The 5 values agree on its sign. They span 23 kJ/mol, or 6% of ωB97M-V's.", "its_parts_kJ_per_mol": {"ωB97M-V electronic energy": 380.6, "spin–orbit shift": -0.8, "PBE0-D3(BJ) zero-point energy": -11.1, "heating to 298 K": 5.2}, "PBE0-D3(BJ)_entropy_at_298_K_J_per_mol_K": 104, "ωB97M-V_Gibbs_energy_at_1_bar_kJ_per_mol": {"298 K": 343, "500 K": 321, "700 K": 299}, "D3(BJ)_dispersion's_part_of_PBE0's_value_kJ_per_mol": 2.1}, "the_broken_bond_in_PBE0-D3(BJ)": {"ligand": "OH", "distances_Å": {"P–O": 1.636}, "bond_order": 1.07, "relaxed_force_constant_N_per_m": 454, "ligand's_intrinsic_charge_e": -0.35, "ligand's_Bader_charge_e": -0.74, "electronic_energy_to_part_the_unrelaxed_fragments_kJ_per_mol": 375, "their_relaxation_afterwards_kJ_per_mol": {"the rest": 0, "the ligand": 0}}, "ceilings_on_the_rate": {"method": "A rough ceiling, as no path was searched: the equilibrium constant, times the rate at which the two products would rejoin if every collision of hard spheres 5 Å across did so, and at most kT/h. A barrier to rejoining, a change of spin or the need to line up makes the real rate lower, perhaps by powers of ten. It's the forward rate alone, in the high-pressure limit, so a small molecule at a reactor's pressure can be far slower, and a surface far faster. The rates aren't checked against measurements, and an error of 10 kJ/mol changes one 8-fold at 300 °C. The methods share their entropies, whose error can be tenfold too, and isn't in the spread.", "200 °C": {"log10_of_the_rate_per_s": {"ωB97M-V": -25.7, "PBE0-D3(BJ)": -25.1, "r²SCAN-D4": -25.2, "ωB97M(2)": -24.4, "CCSD(T)": -23.2}, "spread_across_methods_in_powers_of_ten": 2.5, "in_ωB97M-V": {"set_by": "the products' parting", "ΔH_kJ_per_mol": 376, "log10_of_the_prefactor_of_exp(−ΔH/RT)_per_s": 15.7}}, "300 °C": {"log10_of_the_rate_per_s": {"ωB97M-V": -18.5, "PBE0-D3(BJ)": -18.0, "r²SCAN-D4": -18.1, "ωB97M(2)": -17.4, "CCSD(T)": -16.5}, "spread_across_methods_in_powers_of_ten": 2.1, "in_ωB97M-V": {"set_by": "the products' parting", "ΔH_kJ_per_mol": 376, "log10_of_the_prefactor_of_exp(−ΔH/RT)_per_s": 15.7}}, "400 °C": {"log10_of_the_rate_per_s": {"ωB97M-V": -13.5, "PBE0-D3(BJ)": -13.1, "r²SCAN-D4": -13.1, "ωB97M(2)": -12.5, "CCSD(T)": -11.7}, "spread_across_methods_in_powers_of_ten": 1.8, "in_ωB97M-V": {"set_by": "the products' parting", "ΔH_kJ_per_mol": 377, "log10_of_the_prefactor_of_exp(−ΔH/RT)_per_s": 15.8}}}, "species": [{"species": "P(OH)", "name": "hydroxophosphorus", "formula": "HOP", "spin": "triplet", "⟨S²⟩_in_ωB97M-V": 2.003, "spins_tried": ["singlet", "triplet"], "starts_relaxed": {"by the learned potential": 18, "by DFT, until clearly higher": 6}, "in_PBE0-D3(BJ)": {"bonds_to_the_centre": [{"ligand": "OH", "count": 1, "distances_Å": {"P–O": 1.636}, "bond_order": 1.07, "relaxed_force_constant_N_per_m": 454, "ligand's_intrinsic_charge_e": -0.35}], "centre's_charge_e": {"intrinsic": 0.34, "Bader": 0.73}, "centre's_intrinsic_spin_population": 1.83, "dipole_moment_D": 1.56, "highest_filled_level_eV": -6.05, "orbital_gap_eV": 3.75, "zero_point_energy_kJ_per_mol": 33.6, "entropy_at_298_K_J_per_mol_K": 243, "strongest_harmonic_infrared_bands_[cm⁻¹,km/mol]": [[838, 221], [928, 8], [3859, 128]], "atoms_Å": "P 0.000 0.000 0.000; O -0.479 0.738 -1.379; H -0.358 1.691 -1.391"}}, {"species": "P", "name": "phosphorus atom", "formula": "P", "spin": "quartet", "⟨S²⟩_in_ωB97M-V": 3.75, "spins_tried": ["doublet", "quartet"], "electronic_energies_of_other_low_spins_over_this_one_kJ_per_mol": {"broken-symmetry doublet (a mixture of spins, with ⟨S²⟩ = 1.76 in ωB97M-V)": {"ωB97M-V": 79.4, "PBE0-D3(BJ)": 63.1, "r²SCAN-D4": 58.7, "ωB97M(2)": 92.9}}, "in_PBE0-D3(BJ)": {"centre's_intrinsic_spin_population": 3.0, "dipole_moment_D": 0.0, "highest_filled_level_eV": -7.52, "orbital_gap_eV": 4.86, "zero_point_energy_kJ_per_mol": 0.0, "entropy_at_298_K_J_per_mol_K": 163, "atoms_Å": "P 0.000 0.000 0.000"}}, {"species": "OH", "name": "hydroxyl radical", "formula": "HO", "smiles": "[OH]", "spin": "doublet", "⟨S²⟩_in_ωB97M-V": 0.753}], "run_times": ["search over shapes, conformers and spins, with the learned potential OrbMol-v2, 2 runs (2 to 3 atoms): 14 to 15 s each on 4 vCPUs (AMD EPYC, Intel Xeon).", "PBE0-D3(BJ) relaxations and vibrations, in the DFT code, 3 runs (1 to 3 atoms): 5 to 34 s each on 4 vCPUs (AMD EPYC).", "single points in four functionals, with PBE0's charges and bond orders, in the DFT code, 4 runs (1 to 3 atoms): 8 to 19 s each on 4 vCPUs (AMD EPYC).", "CCSD(T) in a triple-zeta basis, and MP2 in a quadruple-zeta one, in the DFT code, 3 runs (1 to 3 atoms): 3 to 8 s each on 4 vCPUs (AMD EPYC).", "PBE0-D3(BJ) single points of the two unrelaxed fragments, in the DFT code (1 atoms): 5 s on 4 vCPUs (AMD EPYC)."]}